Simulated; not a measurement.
{"formula": "BaAuInGe2", "space_group": "I4mm", "property": "Bader charges", "method": {"name": "r²SCAN, with Bader's analysis of the density", "program": "our DFT code", "known_error": "In our tests on over 100 crystals, our DFT code's and VASP's mean charges of an element differed by 0.01 e in the median, and by about 0.3 e at most, in perchlorates, where our DFT code's match a calculation with all the electrons."}, "notes": ["A Bader charge is not an oxidation state: in a salt it's usually smaller, and in an alloy it also counts how the atoms share the space.", "Our own script averages the atoms' charges, and gives any maximum of the density on a bond between two like atoms of a non-metal or metalloid to those atoms.", "Electrons between the atoms, as in an electride, count as an atom's unless the density has a maximum there.", "The values leave out spin–orbit coupling."], "structure": {"cell": {"a": 4.786, "c": 10.767}, "sites": [["Ba", "2a", 0, 0, 0], ["Au", "2a", 0, 0, 0.3595], ["In", "2a", 0, 0, 0.6172], ["Ge", "4b", 0, 0.5, 0.2557]], "relaxed_in": "r²SCAN", "starting_structure": "a calculated one from the Open Quantum Materials Database"}, "values": {"mean_charges_e": {"Ba": 1.29, "Au": -0.91, "In": 0.11, "Ge": -0.25}, "mean_basin_volumes_Å3": {"Ba": 26.8, "Au": 26.7, "In": 24.1, "Ge": 22.8}}, "ground_state": {"method": "r²SCAN", "program": "our DFT code", "energy_above_hull_meV_per_atom": 57, "magnetic_order": "none"}, "run_times": {"this_property": ["Our DFT code, r²SCAN single point with Bader charges (5 atoms, 800 k-points): 24 s on 4 vCPUs (AMD EPYC)."]}}